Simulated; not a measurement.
{"formula": "CaZn3O4", "space_group": "Cm", "property": "refractive index and optical absorption", "method": {"name": "r²SCAN by independent particles, moved to HSE06's gap, without excitons, local fields, phonons or spin–orbit coupling", "program": "dft", "known_error": "In our tests on 54 crystals with direct gaps over 1.2 eV, it missed the refractive index measured below the gap by 3% on average, while Abbe numbers were about a quarter too high, and absorption near the edge was often only half the measured."}, "notes": ["The onsets share the error of HSE06's gap. In our tests on 31 oxides and halides of Zn, Cd, Ga, In, Ge, Sn or Sb, HSE06's gap was nearly always narrower than the measured one, by 0.55 eV on average.", "The remaining notes are on the crystal's structure and ground state.", "The gap of an oxide of Zn, Cd, In or tetravalent Sn in r²SCAN is often half the real one."], "caution": "The crystal's structure or ground state is in some doubt; see the notes after the results.", "structure": {"cell": {"a": 12.103, "b": 3.374, "c": 5.784, "beta": 117.89}, "sites": [["Ca", "2a", 0, 0, 0], ["Zn", "2a", 0.2402, 0, 0.8913], ["Zn", "2a", 0.5006, 0, 0.4877], ["Zn", "2a", 0.7557, 0, 0.4133], ["O", "2a", 0.0552, 0, 0.6887], ["O", "2a", 0.3087, 0, 0.2922], ["O", "2a", 0.5742, 0, 0.2545], ["O", "2a", 0.7935, 0, 0.7895]], "relaxed_in": "r²SCAN", "starting_structure": "a calculated one from the Alexandria database"}, "values": {"refractive_index_at_long_wavelengths": 1.9, "electronic_permittivity": 3.6, "refractive_index_at_589_nm": 1.96, "refractive_index_at_589_nm_by_polarisation": {"at 12° from a": 1.95, "at 40° from c": 1.97, "along b": 1.98}, "birefringence_at_long_wavelengths": 0.024, "birefringence_at_589_nm": 0.031, "abbe_number": 15, "onset_of_direct_absorption_at_1_per_μm_eV": 3.04, "onset_above_band_gap_eV": 0.01, "onset_of_direct_absorption_at_10_per_μm_eV": 3.67, "direct_absorption_at_589_nm_per_μm": 0, "efficiency_of_an_ideal_solar_cell_0.5_μm_thick_by_direct_absorption_percent": 4.1}, "ground_state": {"method": "r²SCAN", "program": "dft", "energy_above_hull_meV_per_atom": 100, "magnetic_order": "none"}, "notes_on_the_results": {"notes": ["Every transition is moved up by 1.21 eV, which makes the least direct gap 3.03 eV, as in HSE06. That is also its band gap.", "The transition across r²SCAN's least direct gap, at Γ, is allowed: its Kane energy 2|p|²/m is 3.31 eV, as a mean over polarisations. That is summed over the 2 transitions within about 0.03 eV of the lowest. Another strong transition lies only 0.05 eV higher, and isn't counted.", "The polarisations' onsets lie close together: their spread, from where one reaches 1 per μm to where all do, is 0.05 eV.", "Up to 10 eV, the mean ε₂, smoothed, has peaks of 1.4 at 5.2 eV and 3.5 at 9.4 eV.", "Sunlight (AM1.5G) offers 1.7 mA/cm² above the band gap of 3.03 eV, of which a film 500 nm thick on a mirror, with no reflection at its front, absorbs 1.6. With only the radiative loss of a perfect absorber with that gap, a film's efficiency would be 4.1%.", "The remaining notes are on the crystal's structure and ground state.", "Learned potentials relaxed some other structures of this formula and put them higher, and DFT didn't calculate them, so one may still be lower."]}, "run_times": {"this_property": ["HSE06 single point with band energies (8 atoms, 108 k-points, bands at 1 k-point): 12 s on 16 vCPUs (AMD EPYC).", "r²SCAN single point with independent-particle optics, 2 runs (8 atoms, 160 k-points): 19 s (1 k-point for the optics, 17 empty bands) and 4.2 min (29 empty bands) on 4 vCPUs (AMD EPYC).", "Together these used 21 vCPU-minutes."]}}